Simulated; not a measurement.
{"formula": "VNi3", "space_group": "I4/mmm", "property": "surface energy and work function", "of": {"face": "(1 1 2)", "termination": "VNi3, with VNi3 at 2.03 Å beneath it as cut"}, "method": {"name": "r²SCAN on a slab", "program": "dft", "known_error": "In our r²SCAN tests, work functions were 0.2 eV too low on average and up to 0.7 (37 faces of 16 crystals), and five elements' mean surface energies within 21% of measurement; compounds' are untested."}, "notes": ["The slab has no spin, so any moment that Ni would take up at the face is left out.", "The surface stress is rough: in our test on one face of a metal, it went from 0.8 to 1.9 N/m with the mesh and the thickness.", "The cut breaks 28.0 Ni–Ni (2.47 to 2.49 Å) and 28.0 V–Ni (2.47 to 2.49 Å) bonds per nm², for the two new faces together.", "The slab is bare and stoichiometric. A learned potential (PET-OMat) chose its cut and starting positions, from which r²SCAN relaxed it. A reconstruction may have been missed, and no other thickness was tried."], "values": {"surface_energy_J_per_m2": 2.55, "work_function_eV": 5.06, "tensile_surface_stress_averaged_over_directions_N_per_m": 2.7, "outer_atoms_move_out_from_slab_middle_A": {"V": -0.1, "Ni": -0.02}}, "structure": {"cell": {"a": 3.49, "c": 7.131}, "sites": [["V", "2a", 0, 0, 0], ["Ni", "2b", 0, 0, 0.5], ["Ni", "4d", 0, 0.5, 0.25]], "relaxed_in": "r²SCAN", "starting_structure": "a measured one from the Crystallography Open Database", "slab": {"atoms": 28, "thickness_A": 14.2, "surface_cell": {"a": 4.34, "b": 4.94, "gamma": 90.0}}}, "ground_state": {"method": "r²SCAN", "program": "dft", "energy_above_hull_meV_per_atom": 0, "magnetic_order": "none"}, "run_times": {"this_property": ["The learned potential PET-OMat, first guess at the structure, which DFT may not use (4 atoms): 12 s on 4 vCPUs (AMD EPYC).", "The learned potential PET-OMat, screening and relaxations of candidate slabs, 3 runs (at most 112 atoms): from 23 s (1 face) to 82 s (13 faces) on 16 vCPUs (AMD EPYC), summing to 2.3 min.", "r²SCAN relaxation in a fixed cell, 4 runs (cell with vacuum, 4 steps): from 37 s (16 atoms, 121 k-points) to 7.1 min (40 atoms, 55 k-points) on 16 vCPUs, summing to 11 min.", "r²SCAN single point, 3 runs (cell with vacuum): from 50 s (20 atoms, 256 k-points) to 88 s (40 atoms, 112 k-points) on 16 vCPUs (AMD EPYC), summing to 3.7 min.", "r²SCAN single point, 5 runs: from 39 s (4 atoms, 4,864 k-points) to 3.0 min (16 atoms, 256 k-points, cell with vacuum) on 4 vCPUs, summing to 11 min.", "Together these used 5.1 vCPU-hours.", "These runs were for 4 cuts of its faces together."]}}